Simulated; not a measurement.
{"formula": "PtRhSbO6", "space_group": "P-31c", "property": "refractive index and optical absorption", "method": {"name": "r²SCAN by independent particles, moved to HSE06's gap, without excitons, local fields, phonons or spin–orbit coupling", "program": "dft"}, "notes": ["The onsets share the error of HSE06's gap. In our tests on 13 compounds of Ru, Rh or Os without moments, to which it gave under 2.3 eV, HSE06's gap was always wider than the measured one, by 0.35 eV on average.", "Coordinates of k are in the reciprocal axes of the conventional cell."], "caution": "Some of these results are doubtful; see the notes after them.", "values": {"refractive_index_at_long_wavelengths": 2.57, "electronic_permittivity": 6.58, "refractive_index_at_589_nm": 2.77, "refractive_index_at_589_nm_by_polarisation": {"across c": 2.81, "along c": 2.69}, "birefringence_at_long_wavelengths": 0.124, "birefringence_at_589_nm": 0.124, "abbe_number": null, "onset_of_direct_absorption_at_1_per_μm_eV": 2.41, "onset_above_band_gap_eV": 0.15, "onset_of_direct_absorption_at_10_per_μm_eV": 2.8, "direct_absorption_at_589_nm_per_μm": 0, "efficiency_of_an_ideal_solar_cell_0.5_μm_thick_by_direct_absorption_percent": 13.6}, "structure": {"cell": {"a": 5.143, "c": 8.589}, "sites": [["Pt", "2c", "1/3", "2/3", 0.25], ["Rh", "2b", 0, 0, 0], ["Sb", "2d", "2/3", "1/3", 0.25], ["O", "12i", 0.0029, 0.3452, 0.6256]], "relaxed_in": "r²SCAN", "starting_structure": "a calculated one from the Alexandria database"}, "ground_state": {"method": "r²SCAN", "program": "dft", "energy_above_hull_meV_per_atom": 89, "magnetic_order": "none"}, "notes_on_the_results": {"notes": ["The shift to HSE06's gap, of 1.46 eV, is probably set by d or f levels. It would then be false for the other transitions, and this spectrum far from the real one.", "Every transition is moved up by 1.46 eV, which makes the least direct gap 2.30 eV, as in HSE06. The band gap in HSE06 is 2.26 eV, and without phonons nothing is absorbed between the two.", "The transition across r²SCAN's least direct gap, at a point near k = (0.63, −0.26, 0.49), is weak: its Kane energy 2|p|²/m is 0.01 eV, as a mean over polarisations (0.02 across c and 0.00 along c). No transition at that point up to 3.0 eV higher has a mean Kane energy of 1 eV.", "Some polarisation reaches 1 per μm at 2.34 eV, and at 2.54 eV all of them do, a spread of 0.20 eV. By axis, it is first reached at 2.34 eV across c and 2.54 eV along c.", "Up to 9 eV, the mean ε₂, smoothed by 0.1 eV, has peaks of 4.5 at 3.7 eV and 12 at 6.4 eV.", "The mean index rises by 0.2811 from 656 to 486 nm, for an Abbe number of 6.3, which doesn't count, since the crystal absorbs at or near those wavelengths.", "Sunlight (AM1.5G) offers 9.7 mA/cm² above the band gap of 2.26 eV, of which a film 500 nm thick on a mirror, with no reflection at its front, absorbs 7.6. With only the radiative loss of a perfect absorber with that gap, a film's efficiency would be 13.6%. That is as uncertain as the absorption near the edge.", "The shift exceeds the gap that it corrects, so the strength of the absorption near the edge is uncertain. If p, d or f levels of Pt and Sb form a band edge, spin–orbit coupling mixes them, which can brighten a weak or forbidden transition, though not one that parity forbids, and can shrink the spread between polarisations.", "The remaining notes are on the crystal's structure and ground state.", "In our tests on compounds of Rh, Ir, Pd, Pt or Au with oxygen or a halogen, so narrow a gap in r²SCAN was typically 45 to 65% narrower than HSE06's, which may itself be too wide."], "on_the_method": {"known_error": "In our test on pyrite, in which so large a shift was set by d levels, this method put the edge of absorption over 1 eV too high."}}, "run_times": {"this_property": ["HSE06 single point with band energies (18 atoms, 81 k-points, bands at 5 k-points): 51 s on 16 vCPUs (AMD EPYC).", "r²SCAN single point with independent-particle optics (18 atoms, 196 k-points, 153 bands, k·p interpolation between the k-points): 64 s on 4 vCPUs (AMD EPYC).", "r²SCAN single point with independent-particle optics (18 atoms, 196 k-points, 1 k-point for the optics, 43 empty bands): 19 s on 4 vCPUs (AMD EPYC).", "Together these used 19 vCPU-minutes."]}}